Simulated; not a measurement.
{"formula": "Li3Mg2OsO6", "space_group": "C2/m", "property": "refractive index and optical absorption", "method": {"name": "r²SCAN by independent particles, moved to HSE06's gap, without excitons, local fields, phonons or spin–orbit coupling", "program": "dft", "known_error": "We have no test on magnets, and in our tests on 54 other crystals with direct gaps over 1.2 eV, it missed the refractive index measured below the gap by 3% on average."}, "notes": ["In a magnet one shift for all transitions is crude, and those within an ion's own shell, which colour many such crystals, are missing. If p, d or f levels of Os form a band edge, spin–orbit coupling mixes them, which can brighten a weak or forbidden transition, though not one that parity forbids, and can shrink the spread between polarisations.", "Spin–orbit coupling, which is left out, may change the gap and this spectrum.", "The onsets share the error of HSE06's gap. In our one test on a magnet of a 4d or 5d metal HSE06's gap was about 2 eV wider than the measured one, and in 44 magnetic insulators of 3d metals it missed by 0.7 eV on average.", "The remaining notes are on the crystal's structure and ground state.", "With spin–orbit coupling a gap in r²SCAN is usually too narrow, so it needn't be nearer the real one than the gap without.", "The magnetic orders were compared without spin–orbit coupling, which is strong on Os, and can change which is lowest.", "r²SCAN can choose the wrong magnetic order, or give one to a crystal that really has none."], "caution": "The crystal's structure or ground state is in some doubt; see the notes after the results.", "structure": {"cell": {"a": 5.15, "b": 8.916, "c": 5.115, "beta": 109.71}, "sites": [["Li", "2a", 0, 0, 0], ["Li", "4g", 0, 0.336, 0], ["Mg", "4h", 0, 0.1667, 0.5], ["Os", "2d", 0, 0.5, 0.5], ["O", "4i", 0.2574, 0, 0.7283], ["O", "8j", 0.236, 0.3406, 0.7307]], "relaxed_in": "r²SCAN", "starting_structure": "a calculated one from the Open Quantum Materials Database"}, "values": {"refractive_index_at_long_wavelengths": 2.01, "electronic_permittivity": 4.02, "refractive_index_at_589_nm": 2.09, "refractive_index_at_589_nm_by_polarisation": {"nearly perpendicular to the ab plane": 2.01, "at 3° from a": 2.1, "along b": 2.14}, "birefringence_at_long_wavelengths": 0.095, "birefringence_at_589_nm": 0.131, "abbe_number": 13, "onset_of_direct_absorption_at_1_per_μm_eV": 2.93, "onset_above_band_gap_eV": 0.17, "onset_of_direct_absorption_at_10_per_μm_eV": 3.14, "direct_absorption_at_589_nm_per_μm": 0, "efficiency_of_an_ideal_solar_cell_0.5_μm_thick_by_direct_absorption_percent": 4.3}, "ground_state": {"method": "r²SCAN", "program": "dft", "energy_above_hull_meV_per_atom": 3, "magnetic_order": "antiferromagnetic"}, "notes_on_the_results": {"notes": ["Every transition is moved up by 1.28 eV, which makes the least direct gap 2.87 eV, as in HSE06. The band gap in HSE06 is 2.77 eV, and without phonons nothing is absorbed between the two.", "The transition across r²SCAN's least direct gap is forbidden or nearly so: its Kane energy 2|p|²/m is under 0.01 eV. The first transition at that point whose mean Kane energy is 1 eV or more lies 2.90 eV higher.", "Some polarisation reaches 1 per μm at 2.91 eV, and at 3.12 eV all of them do, a spread of 0.21 eV. The first polarisation lies along b and the last nearly perpendicular to the ab plane, 90° apart. In between, the strongest absorption falls back to 1.8 per μm, at 2.97 eV.", "Up to 10 eV, the mean ε₂, smoothed by 0.1 eV, has peaks of 2.6 at 3.3 eV, 4.8 at 5.6 eV, 1.0 at 6.9 eV and 5.9 at 8.6 eV.", "Sunlight (AM1.5G) offers 3.4 mA/cm² above the band gap of 2.77 eV, of which a film 500 nm thick on a mirror, with no reflection at its front, absorbs 1.9 by direct transitions. With only the radiative loss of a perfect absorber with that gap, a film's efficiency would be 4.3%.", "The remaining notes are on the crystal's structure and ground state.", "A non-collinear magnetic order, of which none was calculated, is likely to be lower.", "Without a U, the gap in r²SCAN of a compound with moments on an open d shell can be several times too narrow."]}, "run_times": {"this_property": ["HSE06 single point (24 atoms, 32 k-points, spin-polarised): 22 s on 16 vCPUs (AMD EPYC).", "r²SCAN single point with independent-particle optics (24 atoms, 256 k-points, 147 bands, k·p interpolation between the k-points, spin-polarised): 56 s on 16 vCPUs (AMD EPYC).", "r²SCAN single point with independent-particle optics (24 atoms, 256 k-points, 1 k-point for the optics, 42 empty bands, spin-polarised): 24 s on 16 vCPUs (AMD EPYC).", "Together these used 27 vCPU-minutes."]}}